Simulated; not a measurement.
{"formula": "Ba4HfAs4", "space_group": "P4_2/nmc", "property": "electric field gradients and quadrupole couplings", "method": {"name": "r²SCAN+rVV10", "program": "dft", "known_error": "In our tests on 74 crystals, 83 quadrupole couplings of various elements lay typically 10% from the measured ones, and within 25% four times in five, though small ones can be far off."}, "notes": ["The gradients are for atoms at rest. Vzz is the tensor's principal value of largest size. A coupling is the size of eQVzz/h, for the isotope's tabulated quadrupole moment Q (Stone, IAEA, INDC(NDS)-0833, 2021).", "Spin–orbit coupling is left out, which can move the gradients at and beside Hf. In our tests it moved some heavy elements' by next to nothing, and Bi's in Bi₂Se₃ by over half."], "caution": "Some of these results are doubtful; see the notes after them.", "structure": {"origin_choice": 2, "cell": {"a": 9.409, "c": 7.109}, "sites": [["Ba", "8g", 0.25, 0.0255, 0.584], ["Hf", "2a", 0.75, 0.25, 0.75], ["As", "8g", 0.25, 0.5238, 0.0458]], "relaxed_in": "r²SCAN+rVV10", "starting_structure": "a calculated one from the Alexandria database"}, "values": {"sites": {"Ba": {"Vzz_1e21_V_per_m2": -3.81, "asymmetry": 0.95, "isotope": "137Ba", "quadrupole_coupling_size_MHz": 21.7, "highest_NQR_line_MHz": 12.4}, "Hf": {"Vzz_1e21_V_per_m2": 3.42, "asymmetry": 0.0, "isotope": "177Hf", "quadrupole_coupling_size_MHz": 279, "highest_NQR_line_MHz": 59.7}, "As": {"Vzz_1e21_V_per_m2": -5.51, "asymmetry": 0.83, "Vzz_axis": "towards a neighbouring Hf", "isotope": "75As", "quadrupole_coupling_size_MHz": 41.4, "highest_NQR_line_MHz": 23.0}}}, "ground_state": {"method": "r²SCAN+rVV10", "program": "dft", "energy_above_hull_meV_per_atom": 21, "magnetic_order": "none"}, "notes_on_the_results": {"notes": ["By Löwdin's projections, As's p orbital along the axis of Vzz holds 1.34 electrons, and the two across it 1.35 each on average. These counts move charge from anions to cations, so they compare only between sites with like neighbours, and to about 0.03 electron. In our tests an imbalance of under 0.2 electron followed the gradient poorly.", "Where the asymmetry is near 1, Vzz's sign and axis say little.", "The remaining notes are on the crystal's structure and ground state.", "The crystal lies 21 meV per atom above another structure of this formula, one built by analogy with a form of Ba₄TiAs₄, in space group P-43n.", "At its size, the gap in r²SCAN+rVV10 is typically 20 to 40% too narrow, by our tests, and can be under half the real one."]}, "run_times": {"this_property": ["r²SCAN+rVV10 single point with electric field gradients (18 atoms, 72 k-points): 29 s on 4 vCPUs (AMD EPYC).", "r²SCAN+rVV10 single point (18 atoms, 72 k-points): 41 s on 4 vCPUs (AMD EPYC).", "Together these used 4.7 vCPU-minutes."]}}